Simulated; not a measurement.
{"formula": "Sc4AlGeN2", "space_group": "P-6m2", "property": "Bader charges", "method": {"name": "r²SCAN, with Bader's analysis of the density", "program": "our DFT code", "known_error": "In our tests on over 100 crystals, our DFT code's and VASP's mean charges of an element differed by 0.01 e in the median, and by about 0.3 e at most, in perchlorates, where our DFT code's match a calculation with all the electrons."}, "notes": ["A Bader charge is not an oxidation state: in a salt it's usually smaller, and in an alloy it also counts how the atoms share the space.", "Our own script averages the atoms' charges, and gives any maximum of the density on a bond between two like atoms of a non-metal or metalloid to those atoms.", "Electrons between the atoms, as in an electride, count as an atom's unless the density has a maximum there."], "values": {"mean_charges_e": {"Sc": 1.61, "Al": -1.2, "Ge": -1.25, "N": -1.99}, "mean_basin_volumes_Å3": {"Sc": 10.5, "Al": 28.6, "Ge": 26.0, "N": 14.5}}, "structure": {"cell": {"a": 3.221, "c": 14.007}, "sites": [["Sc", "2g", 0, 0, 0.3447], ["Sc", "2h", "1/3", "2/3", 0.1703], ["Al", "1a", 0, 0, 0], ["Ge", "1d", "1/3", "2/3", 0.5], ["N", "2i", "2/3", "1/3", 0.2583]], "relaxed_in": "r²SCAN", "starting_structure": "a calculated one from the Open Quantum Materials Database"}, "ground_state": {"method": "r²SCAN", "program": "our DFT code", "energy_above_hull_meV_per_atom": 141, "magnetic_order": "none"}, "run_times": {"this_property": ["Our DFT code, r²SCAN single point with Bader charges (8 atoms, 900 k-points): 16 s on 4 vCPUs (AMD EPYC)."]}}